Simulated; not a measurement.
{"formula": "TlCuPO4", "space_group": "C2/c", "property": "vacancy", "of": {"defect": "P vacancy", "charge": 0}, "method": {"name": "r²SCAN supercell, relaxed in a fixed cell", "program": "dft", "known_error": "In 25 pure metals the vacancy's energy was 0.3 eV from the measured one on average and up to 1.1 eV off, and five vacancies other than O's in compounds with a gap were 0.2 to 1.1 eV too low; no alloy or metallic compound was checked, and of magnetic compounds only two oxides, whose O vacancies were 0.3 and 0.9 eV too high."}, "notes": ["It is in an antiferromagnetic supercell of 140 atoms that repeats every 10.7 Å.", "In the compound the chemical potential of P is at most its element's, and wherever it is lower, the vacancy costs less by as much.", "Only the neutral defect was calculated, though in a crystal with a gap a charged one may cost less.", "The values leave out spin–orbit coupling.", "The remaining notes are on the crystal's structure and ground state.", "r²SCAN can choose the wrong magnetic order, or give one to a crystal that really has none."], "caution": "Some of these results are doubtful; see the notes after them.", "structure": {"cell": {"a": 6.737, "b": 6.938, "c": 17.953, "beta": 93.55}, "sites": [["Tl", "8f", 0.0076, 0.2056, 0.4378], ["Cu", "8f", 0.2484, 0.0755, 0.7494], ["P", "8f", 0.0299, 0.3259, 0.8538], ["O", "8f", 0.0937, 0.1409, 0.6602], ["O", "8f", 0.0944, 0.4888, 0.1616], ["O", "8f", 0.1252, 0.3314, 0.9322], ["O", "8f", 0.1965, 0.3252, 0.7948]], "relaxed_in": "r²SCAN", "starting_structure": "a calculated one from the Materials Project"}, "values": {"formation_energy_with_its_atom_put_in_its_element_eV": 11.08, "the_same_with_no_atom_moved_eV": 15.52, "element_as": "black P (space group Cmce; measured enthalpies usually start from red P or else from white P, which lies higher)", "change_of_net_moment_muB": 1.0}, "ground_state": {"method": "r²SCAN", "program": "dft", "energy_above_hull_meV_per_atom": 0, "magnetic_order": "antiferromagnetic"}, "notes_on_the_results": {"notes": ["Those differ slightly, which adds to the error of any difference between the runs, and can by itself fail a check.", "Relaxing moves the nearest atoms: 4 O by between 1.11 Å inwards and 0.99 Å outwards. That counts only the distance from the site, and the whole move is up to 1.69 Å. The distances that shorten by 0.4 Å or more, to under 3.6 Å, are 2 O–O from 2.51 to 1.41 Å, 1 O–Tl from 3.22 to 2.59 Å, 1 O–Tl from 3.47 to 2.99 Å, 2 Cu–O from 4.37 to 2.81 Å, 1 O–Tl from 3.64 to 3.10 Å, 1 O–Tl from 4.18 to 3.49 Å and 7 more, which may include new bonds.", "The crystal's gap in r²SCAN is 1.66 eV, and the vacancy leaves 2.0 electrons in it, about 0.7 eV above the valence band, and 2.0 empty states in it, about 1.0 eV above the valence band. Further filled levels lie up to about 0.1 eV above the valence band.", "A learned potential (PET-OMat) gave DFT its first guess. It also pushed the atoms around this vacancy to look for other minima, and the lowest that it reached in that way led DFT to the form that counts. Such a search can miss a still lower one. Ten further starting structures for DFT had a new bond or two between the vacancy's anions, or one anion moved into the empty site. Those gave no clearly lower form. Also relaxed: the same site from a starting structure with bonded anions, 0.25 eV higher (its largest move is O's 1.41 Å, its shortest new contact is O–O at 1.24 Å and its highest filled level lies about 0.4 eV above the valence band); the same site from a starting structure with an anion in the empty site, 0.36 eV higher (its largest move is O's 1.59 Å, its shortest new contact is O–O at 1.39 Å and its highest filled level lies about 0.5 eV above the valence band); the same site from its first guess, 0.58 eV higher (its largest move is O's 1.37 Å, its shortest new contact is O–O at 1.29 Å and its highest filled level lies about 0.7 eV above the valence band); the same site from a starting structure with bonded anions, 0.64 eV higher; the same site from a starting structure with bonded anions, 0.69 eV higher; the same site from a starting structure with bonded anions, 0.69 eV higher; the same site from a starting structure with bonded anions, 0.74 eV higher; the same site from a starting structure with an anion in the empty site, 0.95 eV higher; the same site from a starting structure with an anion in the empty site, 1.41 eV higher; the same site from the undistorted crystal, 1.69 eV higher; the same site from a starting structure with bonded anions, 1.76 eV higher.", "The remaining notes are on the crystal's structure and ground state.", "Without a U, the gap in r²SCAN of a compound with moments on an open d shell can be several times too narrow."]}, "run_times": {"this_property": ["The learned potential PET-OMat, relaxations of a supercell with a vacancy (139 atoms, 1 defect position): 6.6 min on 16 vCPUs (AMD EPYC).", "r²SCAN relaxation in a fixed cell, 13 runs (4 k-points, spin-polarised): from 2.1 min (140 atoms, 7 steps) to 11 min (139 atoms, 20 steps) on 16 vCPUs (AMD EPYC), summing to 84 min.", "r²SCAN single point, 9 runs (spin-polarised): from 30 s (28 atoms, 40 k-points) to 2.8 min (139 atoms, 8 k-points) on 16 vCPUs (AMD EPYC), summing to 15 min.", "r²SCAN single point (28 atoms, 20 k-points, spin-polarised): 49 s on 4 vCPUs (Intel Xeon).", "r²SCAN relaxation in a fixed cell (139 atoms, 4 k-points, spin-polarised, 22 steps): 93 min on 16 vCPUs (AMD EPYC).", "Together these used 53 vCPU-hours.", "Its runs, timed or not, include those on the perfect crystal, but not any shared ones behind its element's energy."]}}